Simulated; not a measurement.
{"series": "Core levels of the products of the adsorption of the chlorosilanes on bare β-Ga₂O₃(010)", "what_changes": "the number of Cl", "about": "These values are gathered from the members' own records, and the series may have further members that aren't given here. A pair of members is compared in the methods that have both. The methods disagree on it if two put it in opposite orders, each by more than any stated margin, and it's otherwise too close to tell if one is within that margin. Signs are counted likewise. A percentage is null where the mean size is within the margin. Agreement between methods doesn't show that they're right.", "quantities": [{"quantity": "Si 2p3/2 binding energy from the clean face's vacuum level, in eV", "methods_and_checks": ["Plane-wave PAW DFT in VASP 6.6.1, as the difference of total energies with and without a core hole, corrected on a surface for the hole's periodic images. Each functional takes the same structure, which r²SCAN+rVV10 in our DFT code relaxed, mostly from a learned potential's proposal. Each element's binding energies are tied to one measured line, so the functionals' agreement on their size shows little, and it's their changes between members that test them. The runs have a frozen core, and on our test molecules r²SCAN's 2p shifts of Al, Si, P and S were on average 6 to 7% larger than all-electron PySCF's, by up to 0.6 eV, and some metals' were off by as large a share or more. A small shift whose initial- and final-state parts nearly cancel can be off by a larger one. A member with unlike atoms of an element gives the sort that its note names. Unless the quantity names an element, that atom can be of another element from one member to the next, as the one that binds comes first. Outside metals each face has its own zero, its vacuum level, so a change of binding energy between faces includes that of their potentials, and spectra wouldn't show it as it stands. Members can differ in their site and coverage, and their own records have the known errors."], "members": [{"member": "SiH4", "note": "2p3/2 of Si in SiH3, bonded to 3 H, and to O of the surface; its sort is unchecked against measurements", "r²SCAN": 107.13, "HSE06": 107.18, "PBEsol": 107.0}, {"member": "SiH2Cl2", "note": "2p3/2 of Si in SiH2, bonded to 2 H, and to 2 O of the surface; its sort is unchecked against measurements", "r²SCAN": 107.95, "HSE06": 108.0, "PBEsol": 107.77}, {"member": "SiHCl3", "note": "2p3/2 of Si in Cl2HSi, bonded to H and 2 Cl, and to O of the surface; its sort is unchecked against measurements", "r²SCAN": 109.15, "HSE06": 109.23, "PBEsol": 108.9}, {"member": "SiCl4", "note": "2p3/2 of Si in Cl2Si, bonded to 2 Cl, and to 2 O of the surface; its sort is unchecked against measurements", "r²SCAN": 108.72, "HSE06": 108.78, "PBEsol": 108.48}], "agreement": {"margin": 0.1, "all methods": {"on_each_member's_sign": {"agree": 4, "disagree": 0}, "on_each_pair's_order": {"agree": 6, "disagree": 0}}, "HSE06 against r²SCAN": {"on_each_member's_sign": {"agree": 4, "disagree": 0}, "on_each_pair's_order": {"agree": 6, "disagree": 0}, "mean_difference": 0.06, "mean_absolute_difference_as_percent_of_the_mean_size": 0.1, "mean_absolute_difference_in_changes_between_members_as_percent_of_their_mean_size": 1.5}, "PBEsol against r²SCAN": {"on_each_member's_sign": {"agree": 4, "disagree": 0}, "on_each_pair's_order": {"agree": 6, "disagree": 0}, "mean_difference": -0.2, "mean_absolute_difference_as_percent_of_the_mean_size": 0.2, "mean_absolute_difference_in_changes_between_members_as_percent_of_their_mean_size": 6.1}}}, {"quantity": "shift of the named atom's line from the free molecule's, in eV", "methods_and_checks": ["Plane-wave PAW DFT in VASP 6.6.1, as the difference of total energies with and without a core hole, corrected on a surface for the hole's periodic images. Each functional takes the same structure, which r²SCAN+rVV10 in our DFT code relaxed, mostly from a learned potential's proposal. Each element's binding energies are tied to one measured line, so the functionals' agreement on their size shows little, and it's their changes between members that test them. The runs have a frozen core, and on our test molecules r²SCAN's 2p shifts of Al, Si, P and S were on average 6 to 7% larger than all-electron PySCF's, by up to 0.6 eV, and some metals' were off by as large a share or more. A small shift whose initial- and final-state parts nearly cancel can be off by a larger one. A member with unlike atoms of an element gives the sort that its note names. Unless the quantity names an element, that atom can be of another element from one member to the next, as the one that binds comes first. Outside metals each face has its own zero, its vacuum level, so a change of binding energy between faces includes that of their potentials, and spectra wouldn't show it as it stands. Members can differ in their site and coverage, and their own records have the known errors."], "members": [{"member": "SiH4", "note": "2p3/2 of Si in SiH3, bonded to 3 H, and to O of the surface; counted from free SiH4's Si bonded to 4 H; its sort is unchecked against measurements", "r²SCAN": 0.03, "HSE06": 0.08, "PBEsol": -0.1}, {"member": "SiH2Cl2", "note": "2p3/2 of Si in SiH2, bonded to 2 H, and to 2 O of the surface; counted from free SiH2Cl2's Si bonded to 2 H and 2 Cl; its sort is unchecked against measurements", "r²SCAN": -0.9, "HSE06": -0.88, "PBEsol": -0.97}, {"member": "SiHCl3", "note": "2p3/2 of Si in Cl2HSi, bonded to H and 2 Cl, and to O of the surface; counted from free SiHCl3's Si bonded to H and 3 Cl; its sort is unchecked against measurements", "r²SCAN": -0.4, "HSE06": -0.37, "PBEsol": -0.48}, {"member": "SiCl4", "note": "2p3/2 of Si in Cl2Si, bonded to 2 Cl, and to 2 O of the surface; counted from free SiCl4's Si bonded to 4 Cl; its sort is unchecked against measurements", "r²SCAN": -1.48, "HSE06": -1.5, "PBEsol": -1.51}], "agreement": {"margin": 0.1, "all methods": {"on_each_member's_sign": {"agree": 3, "disagree": 0, "too_close_to_tell": 1}, "on_each_pair's_order": {"agree": 6, "disagree": 0}}, "HSE06 against r²SCAN": {"on_each_member's_sign": {"agree": 3, "disagree": 0, "too_close_to_tell": 1}, "on_each_pair's_order": {"agree": 6, "disagree": 0}, "mean_difference": 0.02, "mean_absolute_difference_as_percent_of_the_mean_size": 4.3, "mean_absolute_difference_in_changes_between_members_as_percent_of_their_mean_size": 4.4}, "PBEsol against r²SCAN": {"on_each_member's_sign": {"agree": 3, "disagree": 0, "too_close_to_tell": 1}, "on_each_pair's_order": {"agree": 6, "disagree": 0}, "mean_difference": -0.0775, "mean_absolute_difference_as_percent_of_the_mean_size": 11.0, "mean_absolute_difference_in_changes_between_members_as_percent_of_their_mean_size": 6.2}}}, {"quantity": "shift from the substrate's own line, of a surface atom that the species has changed, in eV", "methods_and_checks": ["Plane-wave PAW DFT in VASP 6.6.1, as the difference of total energies with and without a core hole, corrected on a surface for the hole's periodic images. Each functional takes the same structure, which r²SCAN+rVV10 in our DFT code relaxed, mostly from a learned potential's proposal. Each element's binding energies are tied to one measured line, so the functionals' agreement on their size shows little, and it's their changes between members that test them. The runs have a frozen core, and on our test molecules r²SCAN's 2p shifts of Al, Si, P and S were on average 6 to 7% larger than all-electron PySCF's, by up to 0.6 eV, and some metals' were off by as large a share or more. A small shift whose initial- and final-state parts nearly cancel can be off by a larger one. A member with unlike atoms of an element gives the sort that its note names. Unless the quantity names an element, that atom can be of another element from one member to the next, as the one that binds comes first. Outside metals each face has its own zero, its vacuum level, so a change of binding energy between faces includes that of their potentials, and spectra wouldn't show it as it stands. Members can differ in their site and coverage, and their own records have the known errors."], "members": [{"member": "SiH4", "note": "1s of surface O bonded to 2 Ga, and to Si of the species; its sort is unchecked against measurements", "r²SCAN": 1.07, "HSE06": 1.06, "PBEsol": 1.0}, {"member": "SiH2Cl2", "note": "2p3/2 of surface Ga bonded to 3 O, and to Cl of the species; its sort is unchecked against measurements", "r²SCAN": 0.68, "HSE06": 0.67, "PBEsol": 0.67}, {"member": "SiHCl3", "note": "2p3/2 of surface Ga bonded to 3 O, and to Cl of the species; the mean of 2 at 0.18 and 1 at 0.98 in r²SCAN; its sort is unchecked against measurements", "r²SCAN": 0.45, "HSE06": 0.44, "PBEsol": 0.45}, {"member": "SiCl4", "note": "2p3/2 of surface Ga bonded to 3 O, and to Cl of the species; its sort is unchecked against measurements", "r²SCAN": 0.42, "HSE06": 0.42, "PBEsol": 0.42}], "agreement": {"margin": 0.1, "all methods": {"on_each_member's_sign": {"agree": 4, "disagree": 0}, "on_each_pair's_order": {"agree": 5, "disagree": 0, "too_close_to_tell": 1}}, "HSE06 against r²SCAN": {"on_each_member's_sign": {"agree": 4, "disagree": 0}, "on_each_pair's_order": {"agree": 5, "disagree": 0, "too_close_to_tell": 1}, "mean_difference": -0.0075, "mean_absolute_difference_as_percent_of_the_mean_size": 1.1, "mean_absolute_difference_in_changes_between_members_as_percent_of_their_mean_size": 1.4}, "PBEsol against r²SCAN": {"on_each_member's_sign": {"agree": 4, "disagree": 0}, "on_each_pair's_order": {"agree": 5, "disagree": 0, "too_close_to_tell": 1}, "mean_difference": -0.02, "mean_absolute_difference_as_percent_of_the_mean_size": 3.1, "mean_absolute_difference_in_changes_between_members_as_percent_of_their_mean_size": 10.1}}}, {"quantity": "Cl 2p3/2 binding energy from the clean face's vacuum level, in eV", "methods_and_checks": ["Plane-wave PAW DFT in VASP 6.6.1, as the difference of total energies with and without a core hole, corrected on a surface for the hole's periodic images. Each functional takes the same structure, which r²SCAN+rVV10 in our DFT code relaxed, mostly from a learned potential's proposal. Each element's binding energies are tied to one measured line, so the functionals' agreement on their size shows little, and it's their changes between members that test them. The runs have a frozen core, and on our test molecules r²SCAN's 2p shifts of Al, Si, P and S were on average 6 to 7% larger than all-electron PySCF's, by up to 0.6 eV, and some metals' were off by as large a share or more. A small shift whose initial- and final-state parts nearly cancel can be off by a larger one. A member with unlike atoms of an element gives the sort that its note names. Unless the quantity names an element, that atom can be of another element from one member to the next, as the one that binds comes first. Outside metals each face has its own zero, its vacuum level, so a change of binding energy between faces includes that of their potentials, and spectra wouldn't show it as it stands. Members can differ in their site and coverage, and their own records have the known errors."], "members": [{"member": "SiH2Cl2", "note": "2p3/2 of Cl, bonded to 2 Ga of the surface; its sort is unchecked against measurements", "r²SCAN": 205.54, "HSE06": 205.57, "PBEsol": 205.53}, {"member": "SiHCl3", "note": "2p3/2 of Cl, bonded to 2 Ga of the surface; its sort is unchecked against measurements", "r²SCAN": 205.47, "HSE06": 205.49, "PBEsol": 205.45}, {"member": "SiCl4", "note": "2p3/2 of Cl, bonded to 2 Ga of the surface; its sort is unchecked against measurements", "r²SCAN": 205.41, "HSE06": 205.43, "PBEsol": 205.38}], "agreement": {"margin": 0.1, "all methods": {"on_each_member's_sign": {"agree": 3, "disagree": 0}, "on_each_pair's_order": {"agree": 1, "disagree": 0, "too_close_to_tell": 2}}, "HSE06 against r²SCAN": {"on_each_member's_sign": {"agree": 3, "disagree": 0}, "on_each_pair's_order": {"agree": 1, "disagree": 0, "too_close_to_tell": 2}, "mean_difference": 0.0233, "mean_absolute_difference_as_percent_of_the_mean_size": 0.0, "mean_absolute_difference_in_changes_between_members_as_percent_of_their_mean_size": null}, "PBEsol against r²SCAN": {"on_each_member's_sign": {"agree": 3, "disagree": 0}, "on_each_pair's_order": {"agree": 1, "disagree": 0, "too_close_to_tell": 2}, "mean_difference": -0.02, "mean_absolute_difference_as_percent_of_the_mean_size": 0.0, "mean_absolute_difference_in_changes_between_members_as_percent_of_their_mean_size": null}}}]}